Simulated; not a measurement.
{"formula": "Sr2Mn3Sb2O2", "space_group": "I4/mmm", "property": "Bader charges", "method": {"name": "r²SCAN, with Bader's analysis of the density", "program": "our DFT code", "known_error": "In our tests on over 100 crystals, our DFT code's and VASP's mean charges of an element differed by 0.01 e in the median, and by about 0.3 e at most, in perchlorates, where our DFT code's match a calculation with all the electrons."}, "notes": ["Sites are numbered by element in the order of the structure's list, and are given only where an element's atoms differ by 0.05 e or more.", "A Bader charge is not an oxidation state: in a salt it's usually smaller, and in an alloy it also counts how the atoms share the space.", "Our own script averages the atoms' charges, and gives any maximum of the density on a bond between two like atoms of a non-metal or metalloid to those atoms.", "Electrons between the atoms, as in an electride, count as an atom's unless the density has a maximum there.", "The values leave out spin–orbit coupling.", "The remaining notes are on the crystal's structure and ground state.", "r²SCAN can give a metal moments that are too large, or that the real one lacks, and can choose the wrong order.", "r²SCAN's large moments on Mn made several metals' volumes over 5% too large in our tests."], "caution": "The crystal's structure or ground state is in some doubt; see the notes after the results.", "values": {"mean_charges_e": {"Sr": 1.51, "Mn": 0.86, "Sb": -1.35, "O": -1.45}, "charges_of_unlike_sites_e": {"Mn1": 1.35, "Mn2": 0.61}, "mean_basin_volumes_Å3": {"Sr": 17.7, "Mn": 14.1, "Sb": 36.3, "O": 14.5}}, "structure": {"cell": {"a": 4.228, "c": 20.055}, "sites": [["Sr", "4e", 0, 0, 0.4199], ["Mn", "2a", 0, 0, 0], ["Mn", "4d", 0, 0.5, 0.25], ["Sb", "4e", 0, 0, 0.1648], ["O", "4c", 0, 0.5, 0]], "relaxed_in": "r²SCAN", "starting_structure": "a calculated one from the Materials Project"}, "ground_state": {"method": "r²SCAN", "program": "our DFT code", "energy_above_hull_meV_per_atom": 0, "magnetic_order": "antiferromagnetic"}, "notes_on_the_results": {"notes": ["The remaining notes are on the crystal's structure and ground state.", "In its magnetic order, a distortion strains the crystal by up to 0.3% and shifts atoms by up to 0.01 Å, which is averaged out in the structure that is given."]}, "run_times": {"this_property": ["Our DFT code, r²SCAN single point with Bader charges (18 atoms, 252 k-points, spin-polarised): 34 s on 16 vCPUs (AMD EPYC)."]}}